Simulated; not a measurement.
{"formula": "MnSbSe2I", "space_group": "C2/m", "property": "lattice thermal conductivity", "of": {"temperature_K": 300}, "method": {"name": "the phonons' Boltzmann equation with three-phonon, four-phonon and isotope scattering but none by spins, and wave-like tunnelling between branches, on forces from r²SCAN+rVV10", "program": "The DFT code, phono3py 4.13 and FourPhonon 1.3, with our own scripts for the force constants", "known_error": "In our test of r²SCAN+rVV10 near 300 K on 14 crystals of layers or chains, and none of molecules, it was typically a factor of 1.4 from the measured value, and mostly too high. None of those was a metal or a magnet, or held hydrogen."}, "notes": ["The conductivity is a mean over directions, for the perfect lattice as it is at 0 K, whether or not that survives to this temperature.", "The force constants were fitted to the forces in 70 randomly displaced supercells, with Born charges found by perturbation theory with PBEsol+U, on the crystal as relaxed in that, with a U of 3.9 eV on Mn.", "Across weak bonds the value is the least sure: in three layered crystals, other random supercells moved it by 11 to 24%, and the ratio of the best direction to the worst by up to 37%.", "The strongest bonds set the cubic forces' share, which says little of a loosely held atom.", "The carriers' medians are weighted by the heat that each mode carries, and that of the free path needn't be the product of the other two. These medians follow whichever modes still carry the heat, so more scattering can raise them.", "The carriers' speed along a direction is only its part that way, and the figures that name no direction are of the mean.", "Branches are counted from the lowest at each wavevector.", "The phonons' mesh has 1,050 wavevectors, and a listed mode's share of the heat is that of all its equivalent wavevectors together. The modes nearest Γ also stand for the longer waves that the mesh misses, so their shares, and those of the lowest frequencies, depend on the mesh.", "Tunnelling between branches is in the conductivity, and is left out of the shares of the heat and of the medians.", "An element's sites are numbered in the order in which the structure lists them.", "The heat capacity and the diffusivity too are the vibrations' alone.", "Wavevectors q are in the reciprocal axes of the conventional cell.", "The values leave out spin–orbit coupling.", "The remaining notes are on the crystal's structure and ground state.", "Without a U, the gap in r²SCAN+rVV10 of a compound with moments on an open d shell can be several times too narrow.", "With spin–orbit coupling a gap in r²SCAN+rVV10 is usually too narrow, so it needn't be nearer the real one than the gap without.", "r²SCAN+rVV10 can choose the wrong magnetic order, or give one to a crystal that really has none."], "caution": "Some of these results are doubtful; see the notes after them.", "structure": {"cell": {"a": 13.299, "b": 4.03, "c": 10.064, "beta": 91.69}, "sites": [["Mn", "2a", 0, 0, 0], ["Mn", "2c", 0, 0, 0.5], ["Sb", "4i", 0.2938, 0, 0.1849], ["Se", "4i", 0.072, 0, 0.7581], ["Se", "4i", 0.3626, 0, 0.9445], ["I", "4i", 0.3642, 0, 0.5745]], "relaxed_in": "r²SCAN+rVV10", "starting_structure": "a measured one from the Crystallography Open Database"}, "values": {"conductivity_W_per_m_K": 1.1, "conductivity_by_axis_W_per_m_K": {"a": 0.81, "b": 1.6, "c": 0.79}, "principal_conductivities_W_per_m_K": [0.74, 0.86, 1.6], "isotopically_pure_conductivity_W_per_m_K": 1.1, "conductivity_in_100_nm_grains_W_per_m_K": 0.89, "conductivity_by_axis_within_one_100_nm_grain_W_per_m_K": {"a": 0.65, "b": 1.4, "c": 0.63}, "frequency_below_which_heat_is_carried_in_100_nm_grains_cm-1": {"50%": 43, "90%": 108}, "percent_of_heat_by_the_lowest_three_branches_in_100_nm_grains": 53, "lattice_thermal_diffusivity_mm2_per_s": 0.72, "isochoric_heat_capacity_MJ_per_m3_K": 1.49, "heat_carriers": {"median_free_path_nm": 10, "median_speed_km_per_s": 1.6, "median_lifetime_ps": 6.5, "percent_of_heat_capacity_that_carries_half_the_heat": 1.3}, "heat_carriers_along_the_best_direction": {"median_speed_km_per_s": 1.3, "median_lifetime_ps": 5.2, "percent_of_heat_capacity_that_carries_half_the_heat": 1.5}, "heat_carriers_along_the_worst_direction": {"median_speed_km_per_s": 1.0, "median_lifetime_ps": 9.2, "percent_of_heat_capacity_that_carries_half_the_heat": 0.4}, "frequency_below_which_heat_is_carried_cm-1": {"50%": 35, "90%": 99}, "percent_of_heat_by_frequency_cm-1": {"0 to 20": 23, "20 to 40": 32, "40 to 60": 19, "60 to 80": 10, "80 to 100": 6, "100 to 120": 3, "120 to 140": 2, "over 140": 4}, "percent_of_heat_by_branch": {"1": 21, "2": 20, "3": 21, "4": 4, "5": 4, "6": 4, "7 to 30": 26}, "modes_that_carry_the_most_heat": [{"branch": 3, "at": "q = (0, 1/15, 1/7)", "equivalent_wavevectors": 4, "frequency_cm-1": 26, "speed_km_per_s": 3.5, "lifetime_ps": 22, "percent_of_heat": 2.9}, {"branch": 3, "at": "q = (1/5, 0, 0)", "equivalent_wavevectors": 2, "frequency_cm-1": 16, "speed_km_per_s": 3.2, "lifetime_ps": 43, "percent_of_heat": 2.6}, {"branch": 3, "at": "q = (0, 1/15, 0)", "equivalent_wavevectors": 2, "frequency_cm-1": 21, "speed_km_per_s": 3.7, "lifetime_ps": 27, "percent_of_heat": 2.6}, {"branch": 2, "at": "q = (0, 0, 1/7)", "equivalent_wavevectors": 2, "frequency_cm-1": 10, "speed_km_per_s": 2.0, "lifetime_ps": 110, "percent_of_heat": 2.5}, {"branch": 1, "at": "q = (1/5, 1/15, 0)", "equivalent_wavevectors": 4, "frequency_cm-1": 14, "speed_km_per_s": 1.7, "lifetime_ps": 54, "percent_of_heat": 1.8}, {"branch": 2, "at": "q = (1/5, 1/15, 0)", "equivalent_wavevectors": 4, "frequency_cm-1": 14, "speed_km_per_s": 2.0, "lifetime_ps": 37, "percent_of_heat": 1.6}, {"branch": 1, "at": "q = (0, 0, 1/7)", "equivalent_wavevectors": 2, "frequency_cm-1": 9, "speed_km_per_s": 2.0, "lifetime_ps": 67, "percent_of_heat": 1.5}, {"branch": 1, "at": "q = (1/5, 0, 0)", "equivalent_wavevectors": 2, "frequency_cm-1": 10, "speed_km_per_s": 2.1, "lifetime_ps": 54, "percent_of_heat": 1.4}], "heat_capacity_weighted_anharmonic_linewidth_percent_of_frequency": 4.3, "cubic_forces_at_classical_thermal_displacements_percent_of_harmonic": 20, "four_phonon_percent_of_heat_carrying_phonons_scattering": 10, "tunnelling_percent_of_conductivity": 17}, "ground_state": {"method": "r²SCAN+rVV10", "program": "dft", "energy_above_hull_meV_per_atom": 0, "magnetic_order": "antiferromagnetic"}, "notes_on_the_results": {"notes": ["The direction of the lowest principal value lies 39° from c.", "The forces are those of the antiferromagnetic state that was calculated, at 0 K. Its spins then have less symmetry than the crystal, so the fit averages the force constants over their domains, and misses the harmonic forces by 0.9%. Heat that the spins carry is left out, and so is their scattering of phonons. That scattering would lower the lattice's part, above all where the spins are disordered. In our test at 300 K, MnF₂, MnO and MnTe, and NiO and Fe₂O₃ with a U, came out at 0.7 to 1.4 times their measured conductivities, but Cr₂O₃ at 3.4 times.", "The conductivity would be 10% higher without four-phonon scattering, and unchanged in the relaxation-time approximation.", "Our own correction for the longest sound waves, which phono3py's mesh samples poorly, gives 10% of the conductivity.", "The grains' walls are taken to scatter every phonon. The conductivity in grains includes 0.19 W/(m K) of tunnelling, which was calculated again with the walls' scattering added to the modes' widths. The values by axis within one grain include tunnelling.", "Tunnelling isn't calculated again for the mean values without four-phonon scattering and with one isotope of each element, but is held at 0.19 W/(m K).", "By the fitted force constants, the lowest optical mode at Γ is 40 cm⁻¹, moving the atoms mostly along b, with 84% of its kinetic energy on Sb and 16% on Se (14% on Se1); and the lowest mode of the waves that double the cell, at q = (0, 0, 1/2), is 25 cm⁻¹, moving the atoms mostly along b, with 52% of its kinetic energy on Sb and 39% on Se (20% on Se2 and 19% on Se1). Under 40 cm⁻¹ the fit can be off by tens of cm⁻¹, and can hide a weak instability. A mode can be low because its atoms are heavy, so these shares needn't show which atom is held most loosely.", "At 300 K its phonons are strongly damped. Heat then also shifts their frequencies, which is left out, and can change the value by a third or more.", "The fitted force constants give no imaginary phonon.", "Its harmonic spectrum, by frozen waves, leaves it unsettled whether any mode is imaginary.", "The remaining notes are on the crystal's structure and ground state.", "The ground state's band edges weren't searched for again with spin–orbit coupling, so its gap with that may be too wide."]}, "run_times": {"this_property": ["Drawing of randomly displaced supercells: 2 s on 4 vCPUs (Intel Xeon).", "r²SCAN+rVV10 single point, 74 runs (spin-polarised): from 25 s (60 atoms, 4 k-points) to 2.5 min (100 atoms, 4 k-points) on 16 vCPUs (AMD EPYC), summing to 75 min.", "PBEsol+U single point (20 atoms, 24 k-points, spin-polarised): 10 s on 16 vCPUs (AMD EPYC).", "PBEsol+U relaxation, 2 runs (20 atoms, spin-polarised): 29 s (80 k-points, 2 steps) and 31 s (24 k-points, 9 steps) on 16 vCPUs (AMD EPYC).", "PBEsol+U single point with band energies, 3 runs (20 atoms, 80 k-points, spin-polarised): from 30 s (bands at 15 k-points) to 73 s (bands at 107 k-points) on 16 vCPUs (AMD EPYC), summing to 2.6 min.", "PBEsol+U DFPT permittivity and Born charges with their ground state (20 atoms, 48 k-points, further k-points of its own for the field's response, spin-polarised): 6.2 min on 16 vCPUs (AMD EPYC).", "phono3py and FourPhonon, phonon Boltzmann transport with three-phonon scattering and randomly sampled four-phonon processes, after a fit of force constants to given forces (10 atoms, 1,050 three-phonon q-points): 6.0 min on 16 vCPUs (AMD EPYC).", "Together these used 24 vCPU-hours."]}}